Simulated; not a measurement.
{"formula": "Ga5As2PS3", "space_group": "Pmm2", "property": "quasiparticle band gap", "method": {"name": "G₀W₀ from r²SCAN, without phonons or spin–orbit coupling, but for the values that name the coupling", "program": "dft", "known_error": "In our tests on 44 semiconductors without heavy atoms, none an oxide, G₀W₀ from r²SCAN missed the measured band gap by 0.15 eV on average, and was more often too wide."}, "notes": ["For the gap with spin–orbit coupling, each band edge is moved as the coupling moves it in r²SCAN.", "The DFT code gives the quasiparticle levels, and our own scripts extrapolate them in plane waves and k-points and interpolate them onto a denser mesh of k-points.", "Coordinates of k are in the reciprocal axes of the conventional cell."], "caution": "Some of these results are doubtful; see the notes after them.", "values": {"band_gap_eV": 2.3, "gap_type": "direct, or nearly so", "valence_top_at": "Γ", "conduction_bottom_at": "Γ", "least_direct_gap_eV": 2.3, "numerical_error_eV": 0.06, "quasiparticle_weight_at_valence_top": 0.78, "quasiparticle_weight_at_conduction_bottom": 0.79, "gap_between_the_same_states_in_r²SCAN_eV": 1.63, "gap_between_the_same_states_with_bare_exchange_eV": 7.2, "band_gap_with_spin_orbit_eV": 2.29, "least_direct_gap_with_spin_orbit_eV": 2.29}, "structure": {"cell": {"a": 3.853, "b": 11.556, "c": 5.521}, "sites": [["Ga", "1a", 0, 0, 0], ["Ga", "2g", 0, 0.3448, 0.0127], ["Ga", "2h", 0.5, 0.1686, 0.4881], ["As", "2g", 0, 0.174, 0.7508], ["P", "1c", 0.5, 0, 0.2465], ["S", "1b", 0, 0.5, 0.7801], ["S", "2h", 0.5, 0.3373, 0.2628]], "relaxed_in": "r²SCAN", "starting_structure": "a calculated one, made by putting other elements into a structure from the Materials Project or the Crystallography Open Database and relaxing it with the learned potential PET-OMat"}, "ground_state": {"method": "r²SCAN", "program": "dft", "energy_above_hull_meV_per_atom": 17, "band_gap_eV": 1.63, "magnetic_order": "none"}, "notes_on_the_results": {"notes": ["Other k-points, in another valley or along a flat band, lie so near an edge in energy that whether the gap is direct is too close to tell. Taken at face value, the valence band is 0.08 eV lower at the zone-boundary point k = (0, 0.5, 0) than at Γ.", "On 30 k-points, with the screening and the empty bands cut off at 100 eV, G₀W₀'s gap is an unconverged 2.31 eV. Extrapolating the mesh, from 12 and 30 points, changes that by +0.03 eV. Extrapolating the basis, by runs with harder PAW files and cutoffs of up to 260 eV on a coarser mesh, and by a remainder that is fitted to higher cutoffs in small cells, changes it by −0.04 eV. The numerical error is about ±0.06 eV, mostly from the basis.", "Spin–orbit coupling changes r²SCAN's gap by under 0.02 eV."]}, "run_times": {"this_property": ["G₀W₀@r²SCAN quasiparticle energies with their ground state, 4 runs (11 atoms): from 29 s (4 k-points, 617 bands, 100 eV screening cutoff) to 3.2 min (4 k-points, 1,262 bands, 165 eV screening cutoff) on 4 vCPUs (Intel Xeon), summing to 6.2 min.", "G₀W₀@r²SCAN quasiparticle energies with their ground state, 2 runs (11 atoms): 72 s (30 k-points, 617 bands, 100 eV screening cutoff) and 3.1 min (4 k-points, 2,419 bands, 260 eV screening cutoff) on 16 vCPUs (Intel Xeon).", "r²SCAN single point with band energies (11 atoms, 32 k-points, bands at 14 k-points): 24 s on 4 vCPUs (Intel Xeon).", "r²SCAN+SOC single point with band energies (11 atoms, 32 k-points, with a search for the band edges over many further k-points): 47 s on 16 vCPUs (Intel Xeon).", "Together these used 1.8 vCPU-hours."]}}